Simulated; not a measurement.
{"formula": "CaZr4(PO4)6", "space_group": "R-3", "property": "large polarons", "method": {"name": "r²SCAN, by Fröhlich's model and Feynman's solution of it, from the band masses, the Born charges and the vibrations at Γ", "program": "dft", "known_error": "In our tests on six simple semiconductors and halides, the electrons' coupling lay within 20% of the value that follows from measurements in five (listed by Devreese, arXiv:cond-mat/0004497) and was half of it in CuCl (whose measured phonon we took from memory), and holes, edges of d or f bands and compounds of Pb, Bi or Po weren't tested."}, "notes": ["Masses are in electron masses, at the polar phonons' energy from each band edge, and α is the Fröhlich coupling. The model leaves out short-range forces, which can trap a carrier whatever its α.", "Here k is in the reciprocal vectors of the cell that is given.", "The remaining notes are on the crystal's structure and ground state.", "The gap in r²SCAN is typically 20 to 30% too narrow, by our tests."], "structure": {"cell": {"a": 8.857, "c": 22.641}, "sites": [["Ca", "3a", 0, 0, 0], ["Zr", "6c", 0, 0, 0.1485], ["Zr", "6c", 0, 0, 0.3613], ["P", "18f", 0.0109, 0.293, 0.7469], ["O", "18f", 0.0086, 0.1964, 0.8036], ["O", "18f", 0.0131, 0.8302, 0.917], ["O", "18f", 0.0406, 0.2132, 0.4096], ["O", "18f", 0.042, 0.2088, 0.6932]], "relaxed_in": "r²SCAN", "starting_structure": "a calculated one from the Materials Project"}, "values": {"electron_frohlich_coupling": 12.2, "electron_polaron_binding_meV": null, "electron_polaron_mass_m_e": null, "hole_frohlich_coupling": 7.05, "hole_polaron_binding_meV": null, "hole_polaron_mass_m_e": null, "mean_longitudinal_polar_phonon_meV": 76}, "ground_state": {"method": "r²SCAN", "program": "dft", "energy_above_hull_meV_per_atom": 0, "magnetic_order": "none"}, "notes_on_the_results": {"notes": ["ε∞ is 2.87 and ε₀ is 9.16, and 1/ε∞ − 1/ε₀, as a mean over directions, is 0.240. The longitudinal polar modes that screen most lie between 51 and 150 meV.", "Electrons, at the zone-boundary point k = (0, 0, 1.5): the conductivity mass is 16, and α uses ⟨√m⟩² = 13. Summed over the polar modes, α is 12.21, and with a mean phonon of 76 meV the length √(ħ/2mω) is 2.0 Å. The polaron is bound by 1420 meV, and its mass is 5800. With the band's anisotropy, the coupling adds to the polaron's mass, to first order, as α = 13.79 would in a round band. By direction and band, the masses run from about 5.7 to 31 or more, so one mass stands for them only roughly. The polaron's binding and mass count as no value, since so strongly coupled a carrier may well trap itself and hop, which a large polaron's model doesn't describe. Many carriers would lie further from the edge than the band was followed, so the conductivity mass and the polaron's mass are rough.", "Holes, at Γ: the conductivity mass is 6.4, and α uses ⟨√m⟩² = 4.5. Summed over the polar modes, α is 7.05, and with a mean phonon of 76 meV the length √(ħ/2mω) is 3.3 Å. The polaron is bound by 625 meV, and its mass is 180. With the band's anisotropy, the coupling adds to the polaron's mass, to first order, as α = 8.96 would in a round band. By direction and band, the masses run from about 2.1 to 41 or more, so one mass stands for them only roughly. The polaron's binding and mass count as no value, since so strongly coupled a carrier may well trap itself and hop, which a large polaron's model doesn't describe. Many carriers would lie further from the edge than the band was followed, so the conductivity mass and the polaron's mass are rough. Another valley at the zone-boundary point k = (0, 0.5, 1), 0.07 eV further from the gap, is left out. At the zone-boundary point k = (0, 0, 1.5) the valence bands are within 0.02 eV of this edge, which a parabola with that conductivity mass wouldn't be, so the holes' values are rough.", "Each band within 0.12 eV of an edge is calculated out to 0.4 Å⁻¹ from it, and interpolated smoothly between the calculated directions. The conductivity mass is from the carriers' mean squared speed in those bands, by Boltzmann's weights. Their kT is set to two fifths of the phonons' energy, so that a parabolic band's current would be carried at that energy.", "For the coupling and the range of masses, a band is taken as a parabola in each direction, which understates α and the polaron's mass where it flattens further out. Where it doesn't reach the phonons' energy, the parabola is fitted where it comes nearest to that, and is rough. In the coupling, a split-off band counts by its Boltzmann factor at 300 K, or is left out if it's over 0.04 eV away and flat in some direction. A polaron's mass is the conductivity mass times the factor that Feynman's whole solution gives for the ellipsoid that best fits its band."]}, "run_times": {"this_property": ["r²SCAN DFPT Γ-point phonons, permittivity and Born charges with their ground state (35 atoms, 25 k-points, further k-points of its own for the field's response): 88 s on 16 vCPUs (AMD EPYC).", "r²SCAN single point with band energies, 5 runs (35 atoms, 25 k-points): from 9 s (bands at 7 k-points) to 35 s (bands at 77 k-points) on 16 vCPUs (AMD EPYC), summing to 96 s.", "Together these used 49 vCPU-minutes."]}}